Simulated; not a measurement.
{"formula": "Rb3NaPa2Te6", "space_group": "C2/m", "property": "orbital make-up of the electronic states", "method": {"name": "r²SCAN+rVV10, with Löwdin's projections of the states", "program": "our DFT code", "known_error": "In our tests on 61 crystals, our DFT code and VASP agreed within 0.05 eV on a centre and 1 point on a share nine times in ten, but another choice of orbitals often changes a share by 10 to 60% of itself, and typically moves a centre by 0.1 eV, or by 0.3 for an early metal's d and 0.7 for a metal's p."}, "notes": ["Our DFT code projects the states on free atoms' orbitals, made orthogonal by Löwdin's method, and our own script averages over energy, so counts and shares are approximate.", "A shell's centre is the mean energy of the middle 80% of its filled states, over all its element's atoms, and its marks are the means around their 10% and 90% points. Its count includes its share of the bonds, so a formally empty shell has one too.", "Energies are from the valence-band top, and states are counted down to −12 eV, or −17 for Rb 4p, Pa 6d, Te 5s and Te 5p. A shell may have gaps between its marks, so its centre is a mean and needn't be a level. Weight in a distant band can pull a mark far out, and the centre too.", "In reality the 5f states of Pa are much changed by spin–orbit coupling and by correlation, which are left out, so their figures are only a rough guide.", "The shares of the highest filled and the lowest empty state are means over any states that are degenerate with them. Those within 0.3 eV can differ, since a flatter band nearby can outweigh that state.", "The rest of the states lies in shells that aren't named, such as most elements' outer s, or in no orbital, as between the atoms. Most metals' empty p shells aren't projected on, so their neighbours' counts and shares take in part of that weight.", "The d shell of Pa is wide enough to take in part of the neighbours' states, so its weight in the filled states can be too high.", "These states are calculated without spin–orbit coupling, which would split Rb 4p and Te 5p.", "The remaining notes are on the crystal's structure and ground state.", "Few compounds of Pa have been made, so a missing competing phase is likelier than usual.", "A partly filled 5f shell has several states in r²SCAN, and a calculation can end in one that is up to 0.1 eV per atom above the lowest, with another gap and another ranking of the magnetic orders.", "With moments on an open 5f shell, the gap in r²SCAN+rVV10 was typically one to two thirds of HSE06's in our tests, both without spin–orbit coupling, which may narrow them.", "With spin–orbit coupling a gap in r²SCAN+rVV10 is usually too narrow, so it needn't be nearer the real one than the gap without.", "r²SCAN+rVV10 can choose the wrong magnetic order, or give one to a crystal that really has none."], "caution": "The crystal's structure or ground state is in some doubt; see the notes after the results.", "values": {"filled_shells": {"Rb 4p": {"electrons_per_atom": 6.0, "centre_eV": -11.79, "lower_mark_eV": -12.0, "upper_mark_eV": -11.4}, "Pa 6d": {"electrons_per_atom": 2.5, "centre_eV": null, "lower_mark_eV": null, "upper_mark_eV": -1.9}, "Pa 5f": {"electrons_per_atom": 1.8, "centre_eV": -0.67, "lower_mark_eV": -2.1, "upper_mark_eV": 0.0}, "Te 5s": {"electrons_per_atom": 1.7, "centre_eV": -10.58, "lower_mark_eV": -11.3, "upper_mark_eV": -10.1}, "Te 5p": {"electrons_per_atom": 4.7, "centre_eV": -2.2, "lower_mark_eV": -3.3, "upper_mark_eV": -1.3}}, "shares_within_0.3_eV_of_the_valence_band_top_percent": {"Pa 5f": 99, "Te 5p": 1}, "shares_within_0.3_eV_of_the_conduction_band_bottom_percent": {"Pa 5f": 83, "Pa 6d": 7, "Te 5p": 6, "Te 5s": 1, "the rest": 4}, "shares_of_the_highest_filled_state_percent": {"Pa 5f": 99, "Te 5p": 1}, "shares_of_the_lowest_empty_state_percent": {"Pa 5f": 67, "Pa 6d": 24, "Te 5p": 4, "the rest": 5}}, "structure": {"cell": {"a": 7.978, "b": 13.813, "c": 8.782, "beta": 107.51}, "sites": [["Rb", "2a", 0, 0, 0], ["Rb", "4g", 0, 0.3415, 0], ["Na", "2d", 0, 0.5, 0.5], ["Pa", "4h", 0, 0.1676, 0.5], ["Te", "4i", 0.2173, 0, 0.7013], ["Te", "8j", 0.2445, 0.3243, 0.706]], "relaxed_in": "r²SCAN+rVV10", "starting_structure": "a calculated one from the Alexandria database"}, "ground_state": {"method": "r²SCAN+rVV10", "program": "our DFT code", "energy_above_hull_meV_per_atom": 0, "magnetic_order": "antiferromagnetic"}, "notes_on_the_results": {"notes": ["Part of Pa 6d lies far down, among the s bands, which pull its lower mark down to −10.6 eV, and can pull its centre too, which comes out at −3.54 eV, so neither is given as a value.", "The highest energy at which Rb 4p holds most of the states is −11.66 eV, and the next band begins 0.35 eV above that.", "The remaining notes are on the crystal's structure and ground state.", "The ground state's moments on protactinium are the spins alone, without the orbital moments that spin–orbit coupling brings. The real moments on protactinium, and their order, may be quite different, or they may vanish."]}, "run_times": {"this_property": ["Our DFT code, r²SCAN+rVV10 single point with density of states (12 atoms, 100 k-points, 567-point k-mesh for the density of states, spin-polarised): 7.9 min on 16 vCPUs (Intel Xeon)."]}}